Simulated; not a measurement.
{"formula": "Y4GaTe3", "space_group": "Cmmm", "property": "plasma frequency and Fermi velocity", "method": {"name": "r²SCAN+rVV10", "program": "The DFT code and BoltzTraP2 26.3.1", "known_error": "In our tests on 28 metals, its plasma frequencies missed the measured ones by 13% in the median and were mostly too high, most of all in the magnets Fe and FeSn, at 1.7 and 2.6 times the measured."}, "notes": ["BoltzTraP2 interpolated the bands from 1024 irreducible k-points. The sums over the Fermi surface are at 300 K, without spin–orbit coupling. The plasma frequency is Drude's, unscreened. All electrons are taken to have one mean free path λ, which isn't calculated. Correlations that make electrons heavier are left out."], "caution": "The crystal's structure or ground state is in some doubt; see the notes after the results.", "values": {"plasma_frequency_eV": 3.32, "rms_fermi_velocity_1e5_m_per_s": 6.2, "resistivity_times_mean_free_path_1e-16_ohm_m2": 28.4, "lowest_plasma_frequency_eV": 3.24, "highest_plasma_frequency_eV": 3.45, "resistivity_times_mean_free_path_along_best_axis_1e-16_ohm_m2": 26.4, "resistivity_times_mean_free_path_along_worst_axis_1e-16_ohm_m2": 30.0}, "structure": {"cell": {"a": 8.715, "b": 12.203, "c": 4.28}, "sites": [["Y", "4g", 0.2739, 0, 0], ["Y", "4j", 0, 0.266, 0.5], ["Ga", "2c", 0.5, 0, 0.5], ["Te", "2d", 0, 0, 0.5], ["Te", "4e", 0.25, 0.25, 0]], "relaxed_in": "r²SCAN+rVV10", "starting_structure": "a calculated one from the Alexandria database"}, "ground_state": {"method": "r²SCAN+rVV10", "program": "dft", "energy_above_hull_meV_per_atom": 11, "magnetic_order": "none"}, "notes_on_the_results": {"notes": ["The plasma frequency is 3.45 eV along c, 3.26 along a and 3.24 along b, with a root mean square of 3.32. On their own k-mesh, these sums have 0.31 states per eV and atom at the Fermi level.", "The resistivity times λ is 26.4 × 10⁻¹⁶ Ω m² along c, 29.1 along a and 30.0 along b, with a harmonic mean of 28.4.", "The remaining notes are on the crystal's structure and ground state.", "The crystal lies 11 meV per atom above another structure of this formula, one from Alexandria in space group P2/c."]}, "run_times": {"this_property": ["r²SCAN+rVV10 single point with band energies, 7 runs (8 atoms, 224 k-points): from 8 s (bands at 64 k-points) to 29 s (bands at 1,024 k-points) on 16 vCPUs (AMD EPYC), summing to 1.8 min.", "BoltzTraP2, band interpolation and Boltzmann transport, 4 runs (8 atoms, 4 bands): from 2 s (64 irreducible k-points) to 8 s (1,024 irreducible k-points) on 4 vCPUs (AMD EPYC), summing to 17 s.", "Together these used 29 vCPU-minutes."]}}